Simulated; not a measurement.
{"title": "The residual resistivity of NiSi (MnP type) with Ga on sites of Si, 3.1 for each 100 of all its sites, which is 6% of its Si sites", "composition, at.%": {"Ni": 50.0, "Si": 46.9, "Ga": 3.1}, "the perfect crystal": "NiSi (MnP type), Pnma (62)", "series": ["The residual resistivity of NiSi (MnP type) with Ga on sites of Si", "The residual resistivity of NiSi (MnP type) with defects, about 3 for each 100 of all the crystal's sites", "The residual resistivity of silicides with Ga on sites of Si, about 3 for each 100 of all the crystal's sites"], "method": "The Kubo–Greenwood formula, summed by our own script on the levels and velocities of plane-wave PAW DFT in VASP 6.6.1, in r²SCAN, PBEsol and LDA, all on structures that PBEsol relaxed at 400 eV on 2×2×2 k-points. Each method has one self-consistent run on each cell, on 8 other inequivalent k-points, at 400 eV, with a Gaussian smearing of 0.1 eV and the PBE PAW datasets Si, Ni and Ga. These cells have no spin, since PBEsol, begun with parallel moments, had kept none over 0.15 μB by the end of its relaxation, though its iterations can lose weak ones. A periodic cell conducts perfectly by itself, so each one's conductivity, as a mean over directions, was summed with an added scattering rate η of 0.1 to 0.5 eV (a Lorentzian's half width), and fitted to 1/(ρ + aη) + cη. The result is the cells' mean ρ, and the extrapolation is our own. The atoms are at rest, so it leaves out phonons, as well as grain boundaries, surfaces, spin–orbit coupling and localisation beyond the cell.", "structures found by": "Three supercells of different shapes each had 96 Ni and 96 Si sites. In each, 6 random Si atoms were replaced by Ga. Each cell was shaken and relaxed on the learned potential PET-MAD, and PBEsol then relaxed its atoms and its cell. The disorder is frozen in, and wasn't annealed. We didn't calculate whether the crystal would hold so much, or would hold it in this form, so a real film may instead have other defects, clusters or a second phase.", "our tests": "We compared about 680 of our results with about 3 defects for each 100 sites, in PBEsol, with the dilute limit by another method and program, which they needn't match exactly. In hosts with ample carriers, about 530 defects with no spin gave a median of 0.99 times that limit, with four fifths between 0.78 and 1.22 times, and all between 0.3 and 2.5. Another 70 weak scatterers, whose limit is under 5 µΩ·cm, gave 0.8 to 2.3 times, and 34 that were run with spin 0.2 to 1.9. In semimetals and other hosts with few carriers, 46 gave 0.1 to 3.3 times. That leaves out the cases that we call unresolved and ten whose guests lay in another place, and no larger amount was compared. The functionals share these errors, so their spread is no bound on them.", "lab check": "This method narrowly passed its lab check on crystals. r²SCAN (or PBEsol, for three with moments) was off by a factor of 1.32 on average, where our limit for passing is 1.35, against the measured residual resistivities of 21 crystals with 2 to 26% of vacancies or solutes. It gave 0.6 to 1.3 times the measured value, but 3.5 times for one nitride whose perfect crystal is unstable. It put in the right order all ten pairs that differ only in amount, and whose measured values differ by over 20%. None had interstitials or exchanged atoms, and none was of NiAl, TiN, Ru, Mo, Rh or Ir.", "doubts": ["The perfect crystal should give zero, but gives 0.92 µΩ·cm in r²SCAN, 0.95 µΩ·cm in PBEsol and 0.94 µΩ·cm in LDA, as the fit can take low transitions between a crystal's own bands for scattering. This value may be too high by about as much.", "Some of these results are doubtful; see the notes after them."], "the methods' range, as % of their mean": 2, "each element's rough share of the states at the Fermi level within the atoms' spheres, in r²SCAN, %": {"Ni": 80, "Si": 18, "Ga": 2}, "the first cell": {"vectors, Å": [[-0.003, 6.561, -11.195], [-10.345, -6.555, -5.597], [-10.341, 6.555, 5.59]], "atoms, Å": [["Si", -14.59, 0.83, -5.14], ["Si", -13.87, 2.47, -2.34], ["Si", -11.25, 2.45, -0.49], ["Si", -12.0, 0.83, -3.25], ["Si", -14.58, 0.84, 0.44], ["Si", -13.86, 9.0, -7.97], ["Si", -11.27, 9.01, -6.07], ["Si", -11.97, 7.36, -8.85], ["Si", -14.59, 4.09, -10.74], ["Si", -13.85, 5.74, -7.94], ["Si", -11.29, 5.75, -6.03], ["Si", -12.0, 4.1, -8.85], ["Si", -14.58, 4.1, -5.13], ["Si", -13.87, 5.72, -2.34], ["Si", -11.29, 5.76, -0.45], ["Si", -11.99, 4.09, -3.28], ["Si", -3.52, -0.81, -2.34], ["Si", -11.28, 12.29, -6.08], ["Si", -12.0, 4.1, 2.3], ["Si", -14.58, 7.37, -5.14], ["Si", -3.52, 2.46, -7.94], ["Si", -11.28, 9.01, -0.45], ["Si", -12.0, 7.37, -3.25], ["Si", -9.43, -2.43, -5.16], ["Si", -8.68, -0.82, -2.35], ["Si", -6.09, 5.7, -11.63], ["Si", -6.8, -2.48, -3.26], ["Si", -9.42, 0.85, -10.72], ["Si", -6.12, 2.46, -6.08], ["Si", -6.83, 0.83, -8.85], ["Si", -9.39, 0.83, -5.15], ["Si", -6.13, 2.48, -0.46], ["Si", -6.84, 0.83, -3.24], ["Si", -9.38, 0.8, 0.45], ["Si", -8.7, 9.0, -7.96], ["Si", -6.12, 8.99, -6.06], ["Si", -9.43, 4.06, -10.76], ["Si", -8.69, 5.71, -7.97], ["Si", -6.08, 5.78, -6.05], ["Si", -6.81, 4.11, -8.83], ["Si", -9.39, 4.1, -5.15], ["Si", -8.69, 5.74, -2.36], ["Si", -6.08, 5.76, -0.44], ["Si", -6.82, 4.11, -3.26], ["Si", -9.42, 4.13, 0.43], ["Si", -8.69, 5.73, 3.27], ["Si", -16.47, 5.74, -11.63], ["Si", -6.83, 4.09, 2.35], ["Si", -9.43, 7.36, -5.15], ["Si", -8.69, 9.01, -2.35], ["Si", -16.46, 2.48, -6.06], ["Si", -6.82, 7.4, -3.25], ["Si", -9.41, 7.38, 0.46], ["Si", -19.03, 2.48, -2.34], ["Si", -16.46, 2.47, -0.44], ["Si", -17.17, 0.83, -3.24], ["Si", -9.42, 10.62, -5.16], ["Si", -19.06, 5.73, -7.96], ["Si", -16.47, 5.74, -6.06], ["Si", -4.25, 0.81, -5.14], ["Si", -3.53, 2.46, -2.34], ["Si", -11.28, -4.09, -6.06], ["Si", -1.65, 0.84, -3.22], ["Si", -4.25, 0.82, 0.48], ["Si", -13.86, 2.47, -13.54], ["Si", -11.29, 2.47, -11.67], ["Si", -11.99, 0.83, -14.47], ["Si", -4.22, 4.07, -10.77], ["Si", -3.5, 5.74, -7.94], ["Si", -11.28, -0.82, -11.65], ["Si", -1.66, 4.09, -8.85], ["Si", -4.24, 4.1, -5.14], ["Si", -13.87, -0.81, -7.94], ["Si", -11.29, -0.82, -6.03], ["Si", -12.01, -2.46, -8.85], ["Si", -14.58, -2.44, -5.16], ["Si", -13.87, -0.82, -2.34], ["Si", -11.29, 5.73, -11.64], ["Si", -12.01, -2.44, -3.26], ["Si", -14.56, 0.81, -10.75], ["Si", -13.87, 2.47, -7.94], ["Si", -11.27, 2.46, -6.08], ["Si", -12.01, 0.82, -8.85], ["Si", -9.42, -5.72, -5.13], ["Si", -8.7, 2.47, -13.55], ["Si", -6.11, 2.44, -11.68], ["Si", -9.43, -2.45, -10.72], ["Si", -8.7, -0.8, -7.96], ["Si", -6.08, -0.84, -6.03], ["Si", -17.18, 4.1, -3.28], ["Ni", -15.48, 0.82, -1.75], ["Ni", -12.97, 2.45, -4.56], ["Ni", -10.42, 2.46, -3.9], ["Ni", -12.89, 0.83, -1.06], ["Ni", -15.43, 7.35, -7.31], ["Ni", -12.91, 2.4, 1.05], ["Ni", -10.38, 2.46, 1.72], ["Ni", -12.87, 7.38, -6.65], ["Ni", -15.43, 4.12, -7.31], ["Ni", -12.96, 5.74, -10.15], ["Ni", -10.39, 5.72, -9.46], ["Ni", -12.89, 4.1, -6.64], ["Ni", -15.49, 4.09, -1.79], ["Ni", -12.98, 5.74, -4.54], ["Ni", -10.39, 5.73, -3.85], ["Ni", -12.84, 4.09, -1.1], ["Ni", -5.11, 4.08, -12.96], ["Ni", -12.94, 5.81, 1.07], ["Ni", -10.38, 5.75, 1.76], ["Ni", -12.88, 10.64, -6.68], ["Ni", -5.12, 0.82, -7.35], ["Ni", -12.97, 9.01, -4.55], ["Ni", -10.4, 9.0, -3.85], ["Ni", -12.89, 7.38, -1.05], ["Ni", -10.31, 4.11, -12.95], ["Ni", -7.8, -0.84, -4.53], ["Ni", -5.25, -0.75, -3.81], ["Ni", -7.71, 4.09, -12.27], ["Ni", -10.34, 0.77, -7.33], ["Ni", -7.77, 2.49, -10.17], ["Ni", -5.21, 2.47, -9.45], ["Ni", -7.67, 0.74, -6.62], ["Ni", -10.33, 0.75, -1.73], ["Ni", -7.78, 2.47, -4.58], ["Ni", -5.22, 2.45, -3.85], ["Ni", -7.66, 0.74, -1.01], ["Ni", -10.29, 7.36, -7.35], ["Ni", -7.85, 2.53, 1.0], ["Ni", -5.18, 2.52, 1.73], ["Ni", -7.74, 7.35, -6.65], ["Ni", -10.34, 4.16, -7.33], ["Ni", -7.84, 5.63, -10.18], ["Ni", -5.16, 5.67, -9.47], ["Ni", -7.66, 4.19, -6.61], ["Ni", -10.33, 4.16, -1.74], ["Ni", -7.79, 5.77, -4.54], ["Ni", -5.21, 5.75, -3.85], ["Ni", -7.68, 4.2, -1.03], ["Ni", -10.31, 10.65, -7.36], ["Ni", -7.8, 5.75, 1.07], ["Ni", -15.56, -0.82, -3.84], ["Ni", -7.72, 10.63, -6.66], ["Ni", -10.3, 7.38, -1.75], ["Ni", -7.84, 8.95, -4.58], ["Ni", -15.52, 2.41, -9.47], ["Ni", -7.71, 7.37, -1.05], ["Ni", -10.29, 7.39, 3.85], ["Ni", -18.15, 2.45, -4.55], ["Ni", -15.56, 2.46, -3.86], ["Ni", -18.06, 0.84, -1.06], ["Ni", -10.3, 10.64, -1.75], ["Ni", -18.25, 5.72, -10.23], ["Ni", -15.48, 5.75, -9.49], ["Ni", -18.09, 4.1, -6.62], ["Ni", -5.13, 0.83, -1.72], ["Ni", -2.64, 2.45, -4.54], ["Ni", -10.39, -4.09, -9.44], ["Ni", -2.55, 0.83, -1.04], ["Ni", -5.08, 7.38, -7.33], ["Ni", -12.97, -4.09, -4.55], ["Ni", -10.4, -4.07, -3.85], ["Ni", -12.87, 0.82, -12.26], ["Ni", -5.11, 4.11, -7.33], ["Ni", -2.62, 5.73, -10.15], ["Ni", -10.41, -0.83, -15.06], ["Ni", -2.54, 4.09, -6.64], ["Ni", -5.13, 4.1, -1.75], ["Ni", -12.97, -0.82, -10.15], ["Ni", -10.4, -0.81, -9.45], ["Ni", -12.89, -2.45, -6.65], ["Ni", -15.48, 4.1, -12.94], ["Ni", -12.98, -0.81, -4.54], ["Ni", -10.39, -0.8, -3.85], ["Ni", -12.9, 4.1, -12.25], ["Ni", -15.47, 0.84, -7.34], ["Ni", -12.98, 2.47, -10.15], ["Ni", -10.44, 2.46, -9.48], ["Ni", -12.9, 0.83, -6.65], ["Ni", -10.31, 0.82, -12.95], ["Ni", -7.85, -4.03, -4.58], ["Ni", -15.56, 2.42, 1.76], ["Ni", -7.76, 0.82, -12.22], ["Ni", -10.31, -2.44, -7.35], ["Ni", -7.82, -0.81, -10.14], ["Ni", -15.57, 5.75, -3.85], ["Ni", -7.72, -2.42, -6.66], ["Ga", -14.53, 4.1, 0.5], ["Ga", -8.72, 2.47, -7.88], ["Ga", -8.72, 2.46, -2.28], ["Ga", -6.79, 7.37, -8.93], ["Ga", -17.14, 4.12, -8.9], ["Ga", -17.18, 7.34, -8.9]]}, "notes_on_the_results": {"doubts": ["In r²SCAN, PBEsol and LDA a higher range of η moves the value by over 20%."]}, "run_times": ["relaxations with the learned potential PET-MAD, and not DFT, 4 runs (192 atoms): 21 to 635 s each on 4 vCPUs (AMD EPYC, Intel Xeon).", "PBEsol test for moments, in VASP, 4 runs (192 atoms): 836 to 1,446 s each on 32 vCPUs (AMD EPYC, Intel Xeon).", "PBEsol relaxation, in VASP, 4 runs (192 atoms): 1,299 to 2,525 s each on 32 vCPUs (AMD EPYC, Intel Xeon).", "r²SCAN single point with optical matrix elements, in VASP, 6 runs (192 atoms): 1,381 to 2,446 s each on 32 vCPUs (AMD EPYC, Intel Xeon).", "PBEsol single point with optical matrix elements, in VASP, 6 runs (192 atoms): 1,045 to 2,199 s each on 32 vCPUs (AMD EPYC, Intel Xeon).", "LDA single point with optical matrix elements, in VASP, 6 runs (192 atoms): 884 to 2,607 s each on 32 vCPUs (AMD EPYC, Intel Xeon)."]}